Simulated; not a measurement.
{"formula": "Cs3Ge2Br7", "space_group": "I4/mmm", "property": "band gap", "method": {"name": "HSE06, without phonons or spin–orbit coupling, but for the values that name the coupling", "program": "dft", "known_error": "In our tests on 31 oxides and halides of Zn, Cd, Ga, In, Ge, Sn or Sb, HSE06's gap was nearly always narrower than the measured one, by 0.55 eV on average."}, "notes": ["Coordinates of k are in the reciprocal axes of the conventional cell."], "values": {"band_gap_eV": 1.44, "gap_type": "direct", "valence_top_at": "zone-boundary point k = (0.5, 0.5, 0)", "conduction_bottom_at": "zone-boundary point k = (0.5, 0.5, 0)", "least_direct_gap_eV": 1.44, "band_gap_with_spin_orbit_eV": 1.37}, "structure": {"cell": {"a": 5.484, "c": 28.688}, "sites": [["Cs", "2a", 0, 0, 0], ["Cs", "4e", 0, 0, 0.1813], ["Ge", "4e", 0, 0, 0.4019], ["Br", "2b", 0, 0, 0.5], ["Br", "4e", 0, 0, 0.3061], ["Br", "8g", 0, 0.5, 0.0951]], "relaxed_in": "r²SCAN+rVV10", "starting_structure": "a calculated one from the Alexandria database"}, "ground_state": {"method": "r²SCAN+rVV10", "program": "dft", "energy_above_hull_meV_per_atom": 9, "band_gap_eV": 1.08, "magnetic_order": "none"}, "notes_on_the_results": {"notes": ["The gap with spin–orbit coupling is HSE06's, less the 0.07 eV that the coupling takes from the gap in r²SCAN on this structure."]}, "run_times": {"this_property": ["HSE06 single point with band energies (12 atoms, 49 k-points, bands at 2 k-points): 25 s on 16 vCPUs (Intel Xeon).", "r²SCAN single point, 2 runs (12 atoms): 9 s (25 k-points) and 17 s (100 k-points) on 4 vCPUs (Intel Xeon).", "r²SCAN single point with band energies, 6 runs (12 atoms, 25 k-points): from 6 s (bands at 7 k-points) to 12 s (bands at 29 k-points) on 4 vCPUs (AMD EPYC), summing to 44 s.", "r²SCAN+SOC single point with band energies (12 atoms, 25 k-points, with a search for the band edges over many further k-points): 9 s on 16 vCPUs (AMD EPYC).", "Together these used 14 vCPU-minutes.", "Of these, the runs added for a study of the band edges with spin–orbit coupling (methods run: r²SCAN, r²SCAN+SOC) used 7.1 vCPU-minutes.", "A calculation may also rest on runs that weren't added for it."]}}